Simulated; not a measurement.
{"formula": "Ba2BiInO6", "space_group": "Pn-3", "property": "refractive index and optical absorption", "method": {"name": "r²SCAN by independent particles, moved to HSE06's gap, without excitons, local fields, phonons or spin–orbit coupling", "program": "dft", "known_error": "In our tests on 54 crystals with direct gaps over 1.2 eV, it missed the refractive index measured below the gap by 3% on average, while Abbe numbers were about a quarter too high, and absorption near the edge was often only half the measured."}, "notes": ["The onsets share the error of HSE06's gap. In our tests on 31 oxides and halides of Zn, Cd, Ga, In, Ge, Sn or Sb, HSE06's gap was nearly always narrower than the measured one, by 0.55 eV on average.", "The remaining notes are on the crystal's structure and ground state.", "The gap of an oxide of Zn, Cd, In or tetravalent Sn in r²SCAN is often half the real one."], "caution": "Some of these results are doubtful; see the notes after them.", "values": {"refractive_index_at_long_wavelengths": 2.25, "electronic_permittivity": 5.08, "refractive_index_at_589_nm": 2.29, "abbe_number": null, "onset_of_direct_absorption_at_1_per_μm_eV": 1.53, "onset_above_band_gap_eV": 0.41, "onset_of_direct_absorption_at_10_per_μm_eV": 2.69, "direct_absorption_at_589_nm_per_μm": 8.6, "efficiency_of_an_ideal_solar_cell_0.5_μm_thick_by_direct_absorption_percent": 21.2}, "structure": {"origin_choice": 2, "cell": {"a": 8.465}, "sites": [["Ba", "2a", 0.25, 0.25, 0.25], ["Ba", "6d", 0.25, 0.75, 0.75], ["Bi", "4b", 0, 0, 0], ["In", "4c", 0.5, 0.5, 0.5], ["O", "24h", 0.0123, 0.513, 0.7469]], "relaxed_in": "r²SCAN", "starting_structure": "a calculated one from the Materials Project"}, "ground_state": {"method": "r²SCAN", "program": "dft", "energy_above_hull_meV_per_atom": 0, "magnetic_order": "none"}, "notes_on_the_results": {"notes": ["Every transition is moved up by 0.66 eV, which makes the least direct gap 1.12 eV, as in HSE06. That is also its band gap.", "The transition across r²SCAN's least direct gap, at Γ, is forbidden or nearly so: its Kane energy 2|p|²/m is under 0.01 eV. The first transition at that point whose mean Kane energy is 1 eV or more lies 0.50 eV higher.", "Direct absorption that is under 1 per μm, but can still matter in a thick piece, begins at the least direct gap of 1.12 eV.", "Up to 8 eV, the mean ε₂, smoothed by 0.1 eV, has peaks of 1.9 at 1.9 eV, 2.0 at 4.0 eV and 4.7 at 6.8 eV.", "Light of 589 nm lies above the direct gap, so the index there is the real part of a complex one, which we haven't tested and which can change fast with the wavelength. The index doesn't rise from 656 nm to 486, where it is 2.39 and 2.20, so it has no Abbe number.", "Sunlight (AM1.5G) offers 43.8 mA/cm² above the band gap of 1.12 eV, of which a film 500 nm thick on a mirror, with no reflection at its front, absorbs 28.2. With only the radiative loss of a perfect absorber with that gap, a film's efficiency would be 21.2%. That is as uncertain as the absorption near the edge.", "The shift exceeds the gap that it corrects, so the strength of the absorption near the edge is uncertain. If p, d or f levels of Bi form a band edge, spin–orbit coupling mixes them, which can brighten a weak or forbidden transition, though not one that parity forbids.", "The remaining notes are on the crystal's structure and ground state.", "The ground state's band edges weren't searched for again with spin–orbit coupling, so its gap with that may be too wide."]}, "run_times": {"this_property": ["HSE06 single point (40 atoms, 32 k-points): 47 s on 16 vCPUs (AMD EPYC).", "r²SCAN single point with independent-particle optics (40 atoms, 54 k-points, 334 bands, k·p interpolation between the k-points): 2.5 min on 4 vCPUs (AMD EPYC).", "r²SCAN single point with independent-particle optics (40 atoms, 54 k-points, 1 k-point for the optics, 87 empty bands): 18 s on 16 vCPUs (AMD EPYC).", "Together these used 27 vCPU-minutes."]}}